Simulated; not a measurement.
{"material": "amorphous SiO₂/largely crystalline HfO₂ with an oxide layer of 75% Y and 25% Sr", "family": "dipole layers between amorphous silica and largely crystalline hafnia", "design": {"dopant": "Sr", "codopant": "Y", "share": 75}, "added_cations_1e14_per_cm2": {"Sr": 1.81, "Y": 5.44}, "method": "Learned potentials made this structure. NEP89 quenched the two films, and PET-MAD relaxed them, and then, with every mass set to 25 u, melted the middle of the stack at 5000 K, held it at 3200 K for 4.5 ps, cooled it to 1400 K in 9 ps and then to 100 K, and relaxed it. r²SCAN at 500 eV (PAW, Γ point, dipole correction) then relaxed it for up to 12 steps, towards 0.12 eV/Å. Atoms tagged 0 stayed where the potentials put them, and those tagged 2 moved as one body. The undoped stacks' and crystalline oxides' values were calculated beforehand in the DFT code, with the same PAW files. A threshold shift is the vacuum step of a blank, which is the same stack with a layer of HfO₂, less this stack's.", "check_against_measurements": "This method missed its check: for six elements, differences between mean shifts were 0.32 V off, where 0.25 was allowed and predicting no change gives 0.44. That supports a large change's direction, and not its size. The other quantities are unchecked. Measured with Sr alone, in other stacks: the most negative of five caps of unknown dose (Kirsch et al., Applied Physics Letters, 2008), whose shifts were 0.25 to 0.6 V in size (Sivasubramani et al., VLSI Symposium 2007). Measured with Y alone, in other stacks: −0.14 V for 0.1 nm of its oxide, and −0.22 V for 0.7 nm (Zheng et al., IEEE Transactions on Electron Devices, 2022).", "limits": "There is no silicon channel, gate metal or fixed charge, and the layer was put at the interface by hand. The potentials have no explicit long-range electrostatics. PET-MAD's energies favour large dipoles more than r²SCAN's do, so it probably exaggerates differences between layers. The slab's free faces can set its gap. The melt's height is fixed by an assumed volume for each oxide, which the added thickness mostly repeats.", "note": "This is one small glass. Its step scatters from glass to glass by 0.6 to 1.2 V, depending on the layer, so only the mean of many is a prediction. A state's shares are as the DFT code divides it among the atoms, and another division would give other shares.", "zero_of_the_shifts": "The blank only adds HfO₂ to HfO₂, which should shift nothing, yet its vacuum step lies 0.26 ± 0.05 V from that of the stack with no layer, for an unknown cause. So the zero of these shifts is unsure by about that much, and those from the blank were mostly more negative than the measured ones.", "threshold_shift_of_all_cells_V": {"mean": -0.587, "standard_error": 0.08, "cells": 128, "mean_from_the_stack_with_no_layer": -0.322}, "r2SCAN": {"vacuum_step_hafnia_less_silica_eV": -1.559, "slab_gap_eV": 4.281, "highest_filled_state_shares": {"O": 0.94, "Si": 0.04, "Hf": 0.01, "Sr": 0.01, "Y": 0.0}, "lowest_empty_state_shares": {"O": 0.4, "Si": 0.0, "Hf": 0.6, "Sr": 0.0, "Y": 0.0}, "threshold_shift_V": 0.593, "largest_force_left_eV_per_angstrom": 0.686, "dopants": {"Sr": {"effective_coordination_number": 4.74, "oxygen_bond_angstrom": 2.525, "share_of_its_oxygens_on_Si": 0.73, "share_of_its_oxygens_on_Hf": 0.18}, "Y": {"effective_coordination_number": 5.39, "oxygen_bond_angstrom": 2.252, "share_of_its_oxygens_on_Si": 0.42, "share_of_its_oxygens_on_Hf": 0.62}}, "Si_O_Si_bridges": 42, "oxygens_on_one_Si": 12, "O_O_bonds": 0}, "HSE06_on_that_structure": {"vacuum_step_hafnia_less_silica_eV": -1.651, "slab_gap_eV": 5.37}, "structure_from_the_learned_potentials": {"cell_angstrom": [10.5, 10.5, 29.0], "elements": "O Si Si Si O O O Si O O O O O O O Si O O Si Si O O Si O O Si O O Si O Si O Si O Si O O O Si O O O O O Si Si O O O Si O O O O Si O O Si O O O O O Si O Si O Si Si Si O O O O Hf O O O Hf Hf O Hf O Hf Hf O O Hf O O O O Hf O O O O Hf Hf O O O Hf O O Hf O O O O Hf O Hf Hf O O Hf Hf Hf O O O O O O O O O Hf O O Hf Hf Hf Hf O O O O Hf O O O O Sr Y O Y O Y Sr O O O Y O O O O O Y Y O", "tags": "0001010110010101001110110111000101111000000100001001010101111010110001011212121111122222121211121222222211212221121212112122121111212212112221111111111111111111111", "positions_angstrom": [[7.743, 0.365, 5.472], [9.655, 6.299, 8.091], [7.18, 1.645, 6.347], [8.33, 6.663, 10.954], [1.966, 5.513, 5.674], [2.625, 4.256, 9.462], [10.245, 7.582, 7.306], [2.496, 9.497, 10.238], [1.289, 10.467, 10.755], [6.762, 8.245, 5.278], [7.498, 1.3, 7.925], [0.104, 2.484, 10.753], [8.402, 5.485, 7.44], [4.378, 1.055, 13.141], [0.429, 5.288, 8.012], [8.62, 1.271, 13.831], [3.124, 0.401, 6.699], [3.268, 7.054, 7.436], [1.59, 6.251, 14.638], [7.231, 3.764, 14.922], [6.755, 6.064, 11.141], [9.973, 4.476, 5.721], [5.139, 5.8, 11.018], [6.07, 9.608, 12.282], [5.882, 6.712, 7.265], [3.144, 7.691, 12.412], [8.165, 8.212, 11.643], [7.356, 10.16, 10.027], [1.796, 0.036, 7.568], [5.55, 1.588, 6.148], [4.544, 6.226, 8.023], [2.462, 8.042, 10.975], [3.195, 3.532, 8.115], [8.984, 6.823, 9.481], [2.98, 3.67, 10.914], [7.986, 5.056, 14.307], [9.245, 5.721, 11.813], [1.057, 1.199, 8.463], [6.973, 10.341, 8.474], [4.412, 6.795, 5.138], [4.245, 4.676, 7.641], [9.366, 8.758, 5.286], [4.045, 2.17, 8.224], [9.884, 2.315, 13.836], [7.913, 9.271, 5.867], [8.308, 4.665, 6.043], [7.144, 5.593, 5.239], [2.264, 9.379, 8.614], [5.649, 4.11, 15.133], [2.872, 6.86, 5.859], [5.365, 10.351, 8.116], [4.697, 6.426, 9.609], [7.734, 9.245, 7.516], [3.936, 10.108, 10.771], [6.051, 6.814, 5.653], [2.7, 2.086, 10.637], [7.751, 3.126, 6.017], [7.528, 9.75, 11.58], [8.962, 0.297, 15.104], [5.382, 7.611, 15.539], [1.983, 7.15, 13.347], [1.903, 3.441, 7.103], [2.152, 4.119, 12.209], [0.908, 4.65, 6.58], [4.44, 6.676, 12.221], [4.515, 10.228, 12.31], [0.64, 10.018, 6.597], [0.274, 8.526, 6.106], [4.538, 0.976, 7.266], [1.189, 1.502, 10.139], [1.712, 7.989, 5.468], [8.355, 0.327, 12.49], [8.424, 7.474, 16.245], [2.168, 5.746, 22.04], [9.745, 2.1, 19.824], [10.141, 2.251, 21.834], [8.531, 5.623, 18.137], [2.169, 9.247, 22.043], [4.489, 2.258, 19.674], [4.702, 5.752, 19.724], [6.002, 7.447, 20.187], [9.856, 5.724, 19.762], [0.609, 2.162, 18.379], [3.634, 9.246, 23.441], [6.299, 0.503, 22.339], [7.414, 2.254, 22.041], [4.886, 5.752, 21.857], [6.299, 7.5, 22.339], [3.498, 4.041, 19.808], [4.929, 0.5, 23.813], [4.564, 4.252, 11.222], [7.745, 4.003, 23.858], [9.798, 9.274, 19.771], [6.059, 4.136, 20.181], [0.776, 4.066, 20.127], [7.411, 9.252, 22.044], [3.223, 9.2, 17.869], [3.634, 2.245, 23.441], [8.891, 2.251, 23.422], [10.183, 7.501, 23.788], [7.743, 0.504, 23.856], [10.14, 5.75, 21.834], [3.633, 5.746, 23.439], [4.886, 9.251, 21.858], [0.767, 0.399, 20.138], [1.919, 0.499, 18.356], [2.486, 7.495, 23.857], [8.507, 2.025, 18.112], [2.486, 3.996, 23.857], [4.93, 7.497, 23.814], [1.054, 0.496, 22.322], [0.673, 5.888, 18.256], [1.978, 7.464, 18.53], [1.054, 3.996, 22.319], [8.04, 3.686, 16.365], [2.486, 0.495, 23.862], [7.325, 3.905, 18.465], [8.891, 5.75, 23.421], [1.831, 3.973, 18.349], [6.012, 5.717, 18.055], [10.185, 3.998, 23.79], [0.766, 7.486, 20.222], [10.182, 0.5, 23.789], [4.93, 3.999, 23.815], [0.643, 9.06, 18.223], [4.887, 2.253, 21.858], [5.981, 0.398, 20.065], [8.73, 3.9, 19.928], [4.653, 9.181, 19.731], [3.448, 7.495, 19.913], [2.169, 2.244, 22.043], [7.475, 7.5, 18.114], [1.054, 7.497, 22.319], [8.89, 9.25, 23.421], [7.091, 0.505, 18.288], [7.413, 5.751, 22.042], [2.904, 5.398, 15.048], [8.671, 0.423, 20.072], [7.744, 7.5, 23.856], [6.299, 4.002, 22.34], [10.139, 9.25, 21.834], [6.214, 0.429, 16.535], [3.072, 2.248, 18.04], [5.945, 2.383, 18.323], [3.744, 3.163, 13.921], [10.106, 2.101, 16.309], [0.71, 3.933, 16.604], [4.756, 9.518, 16.211], [7.364, 2.329, 14.103], [9.613, 5.514, 16.067], [7.048, 7.206, 13.858], [3.482, 0.431, 19.785], [5.916, 8.945, 18.13], [8.533, 9.437, 17.984], [4.648, 5.756, 16.238], [0.358, 5.293, 14.221], [3.744, 9.018, 13.152], [3.235, 5.803, 17.978], [0.941, 7.262, 15.806], [1.024, 0.414, 16.464], [10.064, 9.152, 16.236], [10.409, 3.991, 12.399], [8.72, 7.522, 19.738]]}, "structure_after_r2SCAN": {"cell_angstrom": [10.5, 10.5, 29.0], "elements": "O Si Si Si O O O Si O O O O O O O Si O O Si Si O O Si O O Si O O Si O Si O Si O Si O O O Si O O O O O Si Si O O O Si O O O O Si O O Si O O O O O Si O Si O Si Si Si O O O O Hf O O O Hf Hf O Hf O Hf Hf O O Hf O O O O Hf O O O O Hf Hf O O O Hf O O Hf O O O O Hf O Hf Hf O O Hf Hf Hf O O O O O O O O O Hf O O Hf Hf Hf Hf O O O O Hf O O O O Sr Y O Y O Y Sr O O O Y O O O O O Y Y O", "tags": "0001010110010101001110110111000101111000000100001001010101111010110001011212121111122222121211121222222211212221121212112122121111212212112221111111111111111111111", "positions_angstrom": [[7.743, 0.365, 5.472], [9.655, 6.299, 8.091], [7.18, 1.645, 6.347], [8.213, 6.451, 10.85], [1.966, 5.513, 5.674], [2.554, 4.158, 9.466], [10.245, 7.582, 7.306], [2.503, 9.39, 10.251], [1.277, 10.337, 10.755], [6.762, 8.245, 5.278], [7.498, 1.3, 7.925], [0.025, 2.27, 10.762], [8.402, 5.485, 7.44], [4.15, 0.869, 13.185], [0.429, 5.288, 8.012], [9.071, 0.499, 13.572], [3.124, 0.401, 6.699], [3.268, 7.054, 7.436], [1.885, 5.733, 14.511], [7.567, 2.819, 14.631], [6.754, 5.625, 10.972], [9.973, 4.476, 5.721], [5.118, 5.582, 10.931], [6.14, 9.763, 12.294], [5.882, 6.712, 7.265], [3.246, 7.5, 12.4], [7.803, 7.88, 11.571], [7.33, 10.003, 9.981], [1.796, 0.036, 7.568], [5.55, 1.588, 6.148], [4.544, 6.226, 8.023], [2.464, 7.939, 11.035], [3.195, 3.532, 8.115], [8.978, 6.77, 9.478], [2.93, 3.53, 10.903], [8.561, 3.9, 13.902], [9.167, 5.618, 11.798], [1.057, 1.199, 8.463], [6.973, 10.341, 8.474], [4.412, 6.795, 5.138], [4.245, 4.676, 7.641], [9.366, 8.758, 5.286], [4.045, 2.17, 8.224], [10.288, 1.602, 13.702], [7.913, 9.271, 5.867], [8.308, 4.665, 6.043], [7.144, 5.593, 5.239], [2.264, 9.379, 8.614], [6.078, 3.404, 14.734], [2.872, 6.86, 5.859], [5.365, 10.351, 8.116], [4.696, 6.385, 9.604], [7.734, 9.245, 7.516], [3.947, 9.95, 10.812], [6.051, 6.814, 5.653], [2.658, 1.944, 10.627], [7.751, 3.126, 6.017], [7.501, 9.494, 11.494], [9.396, -0.606, 14.747], [5.714, 6.63, 15.351], [2.163, 6.921, 13.438], [1.903, 3.441, 7.103], [2.0, 3.934, 12.137], [0.908, 4.65, 6.58], [4.49, 6.47, 12.146], [4.535, 10.111, 12.345], [0.64, 10.018, 6.597], [0.274, 8.526, 6.106], [4.538, 0.976, 7.266], [1.162, 1.366, 10.132], [1.712, 7.989, 5.468], [8.749, -0.253, 12.171], [8.771, 6.385, 15.972], [2.333, 4.651, 21.717], [9.93, 1.038, 19.507], [10.306, 1.156, 21.51], [8.703, 4.592, 17.896], [2.334, 8.152, 21.72], [4.721, 1.163, 19.366], [4.876, 4.689, 19.387], [6.172, 6.355, 19.868], [10.051, 4.663, 19.462], [0.837, 1.152, 18.096], [3.799, 8.15, 23.117], [6.464, -0.592, 22.015], [7.579, 1.159, 21.718], [5.051, 4.657, 21.533], [6.464, 6.406, 22.016], [3.686, 2.95, 19.51], [5.094, -0.596, 23.49], [4.505, 4.077, 11.096], [7.91, 2.908, 23.534], [9.976, 8.225, 19.459], [6.227, 3.032, 19.853], [0.969, 3.016, 19.83], [7.576, 8.157, 21.72], [3.462, 8.198, 17.557], [3.799, 1.15, 23.117], [9.056, 1.156, 23.098], [10.348, 6.406, 23.465], [7.908, -0.591, 23.533], [10.304, 4.655, 21.51], [3.798, 4.651, 23.115], [5.051, 8.156, 21.534], [0.934, -0.646, 19.838], [2.148, -0.575, 18.097], [2.651, 6.4, 23.534], [8.725, 0.966, 17.778], [2.651, 2.901, 23.533], [5.094, 6.402, 23.49], [1.219, -0.599, 21.998], [0.827, 4.733, 17.883], [2.139, 6.394, 18.095], [1.219, 2.901, 21.995], [8.311, 2.775, 16.112], [2.651, -0.6, 23.538], [7.509, 2.856, 18.168], [9.056, 4.655, 23.098], [2.112, 2.893, 18.092], [6.195, 4.657, 17.736], [10.35, 2.902, 23.466], [0.952, 6.354, 19.852], [10.347, -0.594, 23.466], [5.094, 2.904, 23.491], [0.86, 8.062, 17.965], [5.052, 1.158, 21.534], [6.155, -0.643, 19.744], [8.915, 2.821, 19.622], [4.836, 8.106, 19.395], [3.634, 6.42, 19.488], [2.334, 1.15, 21.719], [7.68, 6.466, 17.798], [1.218, 6.402, 21.995], [9.055, 8.155, 23.098], [7.284, -0.556, 17.947], [7.578, 4.656, 21.718], [3.132, 4.719, 14.659], [8.839, -0.641, 19.746], [7.909, 6.405, 23.532], [6.464, 2.906, 22.016], [10.304, 8.156, 21.51], [6.487, -0.662, 16.166], [3.316, 1.154, 17.752], [6.159, 1.303, 17.979], [2.579, 2.368, 14.058], [10.357, 1.066, 16.095], [1.203, 2.808, 16.142], [4.953, 8.54, 15.814], [7.704, 1.359, 13.926], [9.934, 4.447, 15.946], [7.502, 6.122, 13.786], [3.663, -0.644, 19.535], [6.159, 7.933, 17.854], [8.763, 8.394, 17.639], [4.891, 4.758, 15.871], [0.516, 4.959, 14.127], [3.942, 8.764, 13.188], [3.423, 4.672, 17.643], [1.532, 6.504, 15.955], [1.279, -0.599, 16.202], [10.327, 8.19, 15.946], [10.23, 3.738, 12.335], [8.895, 6.497, 19.431]]}, "run_times": ["melt and quench of 2 cells with the learned potential PET-MAD, 64 runs (163 atoms): 2,223 to 6,086 s each on 4 vCPUs (AMD EPYC, Intel Xeon).", "r²SCAN relaxation, 128 runs (163 atoms): 107 to 1,267 s each on 16 vCPUs (AMD EPYC, Intel Xeon).", "HSE06 single point, 4 runs (163 atoms): 440 to 743 s each on 16 vCPUs (AMD EPYC)."]}